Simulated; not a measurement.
{"material": "NiAl(110) on AlPO₄(10−12) (berlinite structure)", "family": "metal films on ceramics with which they would react", "design": {"metal": "NiAl(110)", "substrate": "AlPO4(10-12)"}, "interface": "NiAl(110) on AlPO₄(10−12) (berlinite structure)", "metal_structure": "caesium chloride", "model": "A clean film on a clean face, at 0 K. It is strained to a common cell with at least six of its atoms to a layer, and never to a smaller one or a multiple of that, even where the two lattices match, so it usually meets the face at many different sites. The work of adhesion is the work to part them, or twice the metal's surface energy if that is less. The contact angle follows from it by the Young–Dupré equation.", "method": "r²SCAN+rVV10 with PAW, in the DFT code. The learned potential PET-MAD searched for the face's reconstruction and the film's placing, and DFT relaxed the lowest that it found, with the ceramic's lower half held and the film's outer layers rigid. There is no dipole correction. The search had left different reconstructions on the slab's top and its underside, and the film was laid on each. The first is the top's, and the second is the underside's, copied to the top. The work is counted from the more stable interface, which is the second, to the lower of the two bare slabs and of the two free films. The structures, the distances and the work before the sides relax are that interface's. The ceramic's surface energy is that of a slab with the lower of those two reconstructions on both sides, by r²SCAN+rVV10, with its own PAW datasets and a smooth cutoff centred on 540 eV. Each material's crystal, the ceramic's surface energy and the metal's were calculated once beforehand, and aren't among this design's timed runs. The crystals are from the DFT code, and a surface energy whose method isn't given above is from the DFT code.", "check_against_measurements": {"summary": "This method failed its check. On 45 pairs that would react, changes in the work of adhesion were 1.3 J/m² from those of liquid drops, mostly read at second hand, where 0.45 was allowed and predicting none gives 0.94. Under half of the large changes had the right sign. The drops' works were divided by 0.78, for temperature. A real drop lies on the products of its reaction, while this film lies on the unreacted crystal. The angle was not scored, and the height and any barrier are unchecked.", "properties": {}}, "warnings": ["The film is perfectly ordered, and none of its elements is let gather at a face. Its contact angle is only formal."], "caution": "Some of these results are doubtful; see the notes after them.", "work_of_adhesion_J_per_m2": 0.66, "work_to_part_J_per_m2": 0.66, "work_to_part_before_sides_relax_J_per_m2": 1.54, "work_to_part_by_PET_MAD_J_per_m2": 0.44, "given_back_as_sides_relax_J_per_m2": {"film": 0.11, "ceramic": 0.77}, "contact_angle_degrees": 132, "metal_surface_energy_J_per_m2": 2.0, "ceramic_surface_energy_mean_of_both_faces_J_per_m2": 1.08, "first_layer_above_highest_ceramic_atom_angstrom": 2.12, "first_layer_to_nearest_ceramic_atom": {"Al–O": {"least_angstrom": 1.83, "mean_angstrom": 2.79, "film_atoms": 6, "film_atoms_near_the_least": 2, "near_means_within_angstrom": 0.35}, "Al–Al": {"least_angstrom": 2.94, "mean_angstrom": 3.57, "film_atoms": 6, "film_atoms_near_the_least": 2, "near_means_within_angstrom": 0.35}, "Al–P": {"least_angstrom": 3.22, "mean_angstrom": 3.73, "film_atoms": 6, "film_atoms_near_the_least": 2, "near_means_within_angstrom": 0.35}, "Ni–O": {"least_angstrom": 2.93, "mean_angstrom": 3.21, "film_atoms": 6, "film_atoms_near_the_least": 4, "near_means_within_angstrom": 0.35}, "Ni–Al": {"least_angstrom": 2.6, "mean_angstrom": 3.82, "film_atoms": 6, "film_atoms_near_the_least": 1, "near_means_within_angstrom": 0.35}, "Ni–P": {"least_angstrom": 3.61, "mean_angstrom": 3.92, "film_atoms": 6, "film_atoms_near_the_least": 3, "near_means_within_angstrom": 0.35}}, "in_the_top_angstrom_of_a_cell_of_the_bare_face": "5 O, for the reconstruction under the film", "area_angstrom2": 67.5, "film_principal_strains": [-0.0115, -0.0143], "angle_as_laid_between_film_shortest_in_plane_bond_and_face_shortest_repeat_degrees": 0.0, "k_mesh": [5, 2, 1], "electron_barrier_with_HSE06_edges_eV": 3.0, "ceramic_HSE06_gap_on_its_mesh_eV": 7.84, "barrier_range_over_the_middle_atoms_eV": 0.55, "barrier_definition": "The bulk's HSE06 conduction edge, lined up on the electrostatic potential at the slab's middle atoms, less the slab's r²SCAN+rVV10 Fermi level. The range is the span of those atoms' line-ups. That span is between single sites of a thin, relaxed slab, and isn't the mean's error. In 173 test designs the innermost atoms alone moved the mean by at most about 0.25 eV.", "crystals": ["AlPO₄ is indexed in P3221, with a = 4.892 Å, c = 10.889 Å, as DFT relaxed it. It started from the Crystallography Open Database's entry 9006404, which PET-MAD relaxed first.", "NiAl is indexed in Pm-3m, with a = 2.857 Å, as DFT relaxed it. It started from the Crystallography Open Database's entry 9008802, which PET-MAD relaxed first."], "structure_relaxed_by_PET_MAD": {"cell_angstrom": [[-1.635, 4.611, 0.0], [-13.004, -4.611, 0.0], [0.0, 0.0, 28.146]], "elements": ["O", "O", "Al", "P", "O", "O", "O", "O", "Al", "P", "O", "O", "O", "O", "P", "Al", "O", "O", "O", "O", "Al", "P", "O", "O", "O", "O", "Al", "P", "O", "O", "O", "O", "P", "Al", "O", "O", "O", "O", "Al", "P", "O", "O", "O", "O", "Al", "P", "O", "O", "O", "O", "P", "Al", "O", "O", "Al", "Al", "Al", "Al", "Al", "Al", "Ni", "Ni", "Ni", "Ni", "Ni", "Ni", "Al", "Al", "Al", "Al", "Al", "Al", "Ni", "Ni", "Ni", "Ni", "Ni", "Ni", "Al", "Al", "Al", "Al", "Al", "Al", "Ni", "Ni", "Ni", "Ni", "Ni", "Ni", "Al", "Al", "Al", "Al", "Al", "Al", "Ni", "Ni", "Ni", "Ni", "Ni", "Ni"], "positions_angstrom": [[-1.717, 0.103, 5.5], [-8.666, -0.375, 5.698], [-10.153, 0.272, 6.578], [-2.865, 0.334, 6.524], [-6.642, 1.108, 6.206], [-12.234, -3.357, 6.301], [-3.799, -0.872, 6.6], [-11.198, -1.119, 6.672], [-0.454, 0.154, 6.848], [-7.737, 0.216, 6.794], [-3.781, 1.554, 6.367], [-9.745, -3.112, 6.532], [-1.946, 0.547, 7.758], [-8.841, 1.001, 7.563], [-11.101, -2.605, 7.008], [-5.375, 2.04, 6.966], [-7.082, -0.817, 7.722], [-1.296, 3.596, 7.93], [-11.295, -2.778, 8.524], [-5.792, 1.951, 8.684], [-7.218, -1.161, 9.461], [-1.533, 3.453, 9.464], [-3.398, -0.469, 9.555], [-10.554, -0.31, 9.564], [-2.412, 2.233, 9.752], [-8.168, -2.576, 9.836], [-11.553, -1.703, 9.888], [-5.867, 2.903, 9.888], [-0.629, 0.097, 9.94], [-8.132, 0.187, 10.138], [-13.196, -1.264, 10.169], [-5.648, -1.243, 10.154], [-9.581, 0.608, 10.317], [-2.245, 0.604, 10.259], [-5.36, 2.128, 11.126], [-11.079, -2.421, 11.409], [-9.913, 0.537, 11.846], [-2.522, 0.672, 12.01], [-5.604, 1.84, 12.823], [-11.383, -2.534, 12.908], [-1.833, 2.788, 13.249], [-7.339, -1.532, 12.07], [-12.164, -3.806, 13.194], [-6.576, 0.448, 13.421], [-8.42, -2.693, 12.897], [-2.573, 1.451, 13.319], [-12.124, -1.329, 13.473], [-5.061, -1.485, 13.327], [-9.985, -2.566, 13.588], [-4.071, 1.753, 13.639], [-6.516, -1.066, 13.28], [-13.705, -0.728, 14.083], [-1.981, 0.567, 14.422], [-7.39, -1.92, 14.318], [-12.579, -2.005, 16.514], [-11.018, 0.323, 16.498], [-15.962, 0.381, 16.112], [-19.148, -4.232, 16.55], [-17.488, -2.011, 16.52], [-22.338, -1.971, 16.26], [-13.507, 0.252, 16.505], [-10.14, -1.967, 16.653], [-15.025, -1.855, 16.641], [-19.913, -1.934, 16.709], [-16.736, -4.338, 16.717], [-21.587, -4.301, 16.701], [-14.24, -0.815, 18.605], [-12.638, 1.464, 18.558], [-15.863, -3.104, 18.561], [-20.752, -3.129, 18.601], [-19.131, -0.817, 18.643], [-22.391, -5.443, 18.609], [-11.822, -0.831, 18.607], [-23.188, -3.12, 18.591], [-13.444, -3.148, 18.547], [-18.308, -3.117, 18.649], [-16.674, -0.787, 18.566], [-19.951, -5.451, 18.592], [-12.623, -1.975, 20.625], [-11.0, 0.33, 20.625], [-15.88, 0.33, 20.625], [-19.125, -4.28, 20.625], [-17.502, -1.975, 20.625], [-22.382, -1.975, 20.625], [-13.44, 0.33, 20.625], [-10.183, -1.975, 20.625], [-15.062, -1.975, 20.625], [-19.942, -1.975, 20.625], [-16.685, -4.28, 20.625], [-21.564, -4.28, 20.625], [-14.251, -0.822, 22.646], [-12.629, 1.483, 22.646], [-15.874, -3.128, 22.646], [-20.753, -3.128, 22.646], [-19.131, -0.822, 22.646], [-22.376, -5.433, 22.646], [-11.812, -0.822, 22.646], [-23.193, -3.128, 22.646], [-13.434, -3.128, 22.646], [-18.313, -3.128, 22.646], [-16.691, -0.822, 22.646], [-19.936, -5.433, 22.646]]}, "structure_relaxed_by_DFT": {"cell_angstrom": [[-1.635, 4.611, 0.0], [-13.004, -4.611, 0.0], [0.0, 0.0, 28.146]], "elements": ["O", "O", "Al", "P", "O", "O", "O", "O", "Al", "P", "O", "O", "O", "O", "P", "Al", "O", "O", "O", "O", "Al", "P", "O", "O", "O", "O", "Al", "P", "O", "O", "O", "O", "P", "Al", "O", "O", "O", "O", "Al", "P", "O", "O", "O", "O", "Al", "P", "O", "O", "O", "O", "P", "Al", "O", "O", "Al", "Al", "Al", "Al", "Al", "Al", "Ni", "Ni", "Ni", "Ni", "Ni", "Ni", "Al", "Al", "Al", "Al", "Al", "Al", "Ni", "Ni", "Ni", "Ni", "Ni", "Ni", "Al", "Al", "Al", "Al", "Al", "Al", "Ni", "Ni", "Ni", "Ni", "Ni", "Ni", "Al", "Al", "Al", "Al", "Al", "Al", "Ni", "Ni", "Ni", "Ni", "Ni", "Ni"], "positions_angstrom": [[-1.717, 0.103, 5.5], [-8.666, -0.375, 5.698], [-10.153, 0.272, 6.578], [-2.865, 0.334, 6.524], [-6.642, 1.108, 6.206], [-12.234, -3.357, 6.301], [-3.799, -0.872, 6.6], [-11.198, -1.119, 6.672], [-0.454, 0.154, 6.848], [-7.737, 0.216, 6.794], [-3.781, 1.554, 6.367], [-9.745, -3.112, 6.532], [-1.946, 0.547, 7.758], [-8.841, 1.001, 7.563], [-11.101, -2.605, 7.008], [-5.375, 2.04, 6.966], [-7.082, -0.817, 7.722], [-1.296, 3.596, 7.93], [-11.295, -2.778, 8.524], [-5.792, 1.951, 8.684], [-7.218, -1.161, 9.461], [-1.533, 3.453, 9.464], [-3.398, -0.469, 9.555], [-10.554, -0.31, 9.564], [-2.412, 2.233, 9.752], [-8.168, -2.576, 9.836], [-11.553, -1.703, 9.888], [-5.867, 2.903, 9.888], [-0.629, 0.097, 9.94], [-8.133, 0.192, 10.112], [-13.193, -1.258, 10.154], [-5.647, -1.235, 10.132], [-9.58, 0.608, 10.325], [-2.247, 0.603, 10.278], [-5.361, 2.128, 11.116], [-11.096, -2.473, 11.372], [-9.897, 0.53, 11.847], [-2.506, 0.654, 12.005], [-5.608, 1.858, 12.828], [-11.39, -2.572, 12.878], [-1.829, 2.773, 13.237], [-7.352, -1.54, 12.044], [-12.156, -3.852, 13.168], [-6.605, 0.467, 13.35], [-8.401, -2.706, 12.92], [-2.564, 1.436, 13.32], [-12.142, -1.364, 13.412], [-5.067, -1.449, 13.264], [-9.989, -2.583, 13.544], [-4.064, 1.737, 13.602], [-6.527, -1.049, 13.243], [-13.699, -0.754, 14.095], [-1.967, 0.54, 14.402], [-7.383, -1.895, 14.299], [-12.556, -2.019, 16.496], [-11.016, 0.336, 16.46], [-15.99, 0.415, 16.124], [-19.155, -4.219, 16.539], [-17.49, -1.999, 16.51], [-22.321, -1.951, 16.261], [-13.515, 0.224, 16.497], [-10.115, -1.942, 16.649], [-15.025, -1.829, 16.623], [-19.916, -1.912, 16.715], [-16.757, -4.337, 16.715], [-21.589, -4.286, 16.682], [-14.237, -0.813, 18.593], [-12.639, 1.465, 18.521], [-15.87, -3.087, 18.529], [-20.76, -3.12, 18.577], [-19.129, -0.809, 18.633], [-22.392, -5.422, 18.59], [-11.824, -0.827, 18.572], [-23.199, -3.104, 18.572], [-13.451, -3.149, 18.503], [-18.312, -3.108, 18.637], [-16.668, -0.764, 18.541], [-19.955, -5.441, 18.581], [-12.626, -1.964, 20.598], [-11.004, 0.341, 20.598], [-15.883, 0.341, 20.598], [-19.128, -4.27, 20.598], [-17.506, -1.964, 20.598], [-22.385, -1.964, 20.598], [-13.444, 0.341, 20.598], [-10.186, -1.964, 20.598], [-15.066, -1.964, 20.598], [-19.945, -1.964, 20.598], [-16.688, -4.27, 20.598], [-21.568, -4.27, 20.598], [-14.255, -0.812, 22.618], [-12.632, 1.494, 22.618], [-15.877, -3.117, 22.618], [-20.756, -3.117, 22.618], [-19.134, -0.812, 22.618], [-22.379, -5.422, 22.618], [-11.815, -0.812, 22.618], [-23.196, -3.117, 22.618], [-13.437, -3.117, 22.618], [-18.317, -3.117, 22.618], [-16.694, -0.812, 22.618], [-19.939, -5.422, 22.618]]}, "notes_on_the_results": {"warnings": ["The face's reconstructions come from short searches, so the film or the bare face may prefer yet another.", "By PET-MAD's energies of known phases, these two would react, by 0.43 eV an atom. This is their contact before any new phase has grown."]}, "run_times": ["search of a film's placings with PET-MAD (102 atoms): 169 s on 16 vCPUs (AMD EPYC).", "r²SCAN+rVV10 relaxation of a slab, 5 runs (48 to 102 atoms): 44 to 374 s each on 16 vCPUs (AMD EPYC, Intel Xeon).", "r²SCAN+rVV10 single point of a bare slab, 2 runs (54 atoms): 23 to 24 s each on 16 vCPUs (Intel Xeon).", "r²SCAN+rVV10 single point of a bare film in the DFT code, 2 runs (48 atoms): 20 to 62 s each on 16 vCPUs (AMD EPYC, Intel Xeon).", "r²SCAN+rVV10 single point of a joined cell, 2 runs (102 atoms): 31 to 66 s each on 16 vCPUs (AMD EPYC, Intel Xeon).", "r²SCAN+rVV10 single point of a crystal (18 atoms): 4 s on 16 vCPUs (AMD EPYC).", "HSE06 single point of a crystal (18 atoms): 16 s on 16 vCPUs (Intel Xeon).", "search of a film's placings with PET-MAD (102 atoms): 136 s on 16 vCPUs (Intel Xeon).", "r²SCAN+rVV10 relaxation of a joined cell (102 atoms): 191 s on 16 vCPUs (AMD EPYC).", "r²SCAN+rVV10 relaxation of a bare slab, 3 runs (54 atoms): 62 to 612 s each on 16 vCPUs (Intel Xeon).", "r²SCAN+rVV10 relaxation of a bare film in the DFT code, 2 runs (48 atoms): 133 to 163 s each on 16 vCPUs (Intel Xeon)."]}